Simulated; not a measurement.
{"formula": "IrB", "space_group": "P6_3/mmc", "property": "plasma frequency and Fermi velocity", "method": {"name": "r²SCAN", "program": "The DFT code and BoltzTraP2 26.3.1", "known_error": "In our tests on 28 metals, its plasma frequencies missed the measured ones by 13% in the median and were mostly too high, most of all in the magnets Fe and FeSn, at 1.7 and 2.6 times the measured."}, "notes": ["BoltzTraP2 interpolated the bands from 2261 irreducible k-points. The sums over the Fermi surface are at 300 K, without spin–orbit coupling. The plasma frequency is Drude's, unscreened. All electrons are taken to have one mean free path λ, which isn't calculated. Correlations that make electrons heavier are left out."], "values": {"plasma_frequency_eV": 4.84, "rms_fermi_velocity_1e5_m_per_s": 8.22, "resistivity_times_mean_free_path_1e-16_ohm_m2": 19.5, "lowest_plasma_frequency_eV": 4.62, "highest_plasma_frequency_eV": 5.26, "resistivity_times_mean_free_path_along_best_axis_1e-16_ohm_m2": 13.0, "resistivity_times_mean_free_path_along_worst_axis_1e-16_ohm_m2": 26.1}, "structure": {"cell": {"a": 3.481, "c": 3.969}, "sites": [["Ir", "2c", "1/3", "2/3", 0.25], ["B", "2a", 0, 0, 0]], "relaxed_in": "r²SCAN", "starting_structure": "a calculated one from the Alexandria database"}, "ground_state": {"method": "r²SCAN", "program": "dft", "energy_above_hull_meV_per_atom": 36, "magnetic_order": "none"}, "notes_on_the_results": {"notes": ["The plasma frequency is 4.62 eV in the ab plane and 5.26 along c, with a root mean square of 4.84. On their own k-mesh, these sums have 0.14 states per eV and atom at the Fermi level.", "The resistivity times λ is 26.1 × 10⁻¹⁶ Ω m² in the ab plane and 13.0 along c, with a harmonic mean of 19.5.", "The remaining notes are on the crystal's structure and ground state.", "The crystal lies 36 meV per atom above another structure of this formula, one built by analogy with a form of CoB, in space group Cmcm."]}, "run_times": {"this_property": ["r²SCAN single point with band energies, 6 runs (4 atoms, 1,210 k-points): from 7 s to 10 s (both of those: bands at 320 k-points) on 4 vCPUs (AMD EPYC), summing to 52 s.", "r²SCAN single point with band energies (4 atoms, 1,210 k-points, bands at 2,261 k-points): 8 s on 16 vCPUs (AMD EPYC).", "BoltzTraP2, band interpolation and Boltzmann transport, 4 runs (4 atoms, 2 bands): from 7 s (147 irreducible k-points) to 56 s (2,261 irreducible k-points) on 4 vCPUs (AMD EPYC), summing to 84 s.", "Together these used 11 vCPU-minutes."]}}